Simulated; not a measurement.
{"formula": "Ba2MgWO6", "space_group": "Fm-3m", "property": "the electronic and static permittivities, Born charges and optical vibrations at Γ", "method": {"name": "the dielectric response, starting from the crystal as relaxed in HSE06", "program": "our DFT code", "run_in": "HSE06", "as_run": ["Our DFT code calculated the response to a field and the vibrations at Γ by perturbation theory in HSE06, for the relaxed crystal."], "by_quantity": ["birefringence: HSE06, of the electrons alone, at long wavelengths; in size", "refractive index: HSE06, of the electrons alone, at long wavelengths"], "in_general": "Perturbation theory gives the electronic permittivity and, except in most magnets, the Born charges. Where it can't take the ground state's functional, another stands in. Harmonic vibrations give the ions' part. Against measurements, r²SCAN's electronic permittivity was typically 5% off (HSE06's 2%), at worst 31% high or 66% low, and the top frequency 3%. Across 120 crystals, r²SCAN's static permittivity was typically 4% off below 20, and 21% above. Our DFT code gives the electrons' response and force constants. A repeat uses VASP. Our own scripts take slopes where runs give only forces or Berry phases, impose symmetry and sum rules, find the modes, and apply Gonze and Lee's formulas."}, "notes": ["Our DFT code calculated the response to a field and the vibrations at Γ by perturbation theory in HSE06, for the relaxed crystal."], "values": {"electronic_permittivity": 4.04, "static_permittivity": 22.5, "refractive_index": 2.01, "birefringence": 0, "lowest_optical_vibration_at_Γ_in_cm⁻¹": 119, "highest_vibration_at_Γ_without_the_longitudinal_shift_in_cm⁻¹": 832, "highest_vibration_at_Γ_with_the_longitudinal_shift_in_cm⁻¹": 832}, "structure": {"cell": {"a": 8.099}, "sites": [["Ba", "8c", 0.25, 0.25, 0.25], ["Mg", "4a", 0, 0, 0], ["W", "4b", 0.5, 0.5, 0.5], ["O", "24e", 0.2628, 0, 0]], "relaxed_in": "HSE06", "starting_structure": "a measured one from the Crystallography Open Database"}, "notes_on_the_results": {"notes": ["Electronic permittivity ε∞, with the ions held: 4.04. Well below the gap and above the vibrations, the mean gives a refractive index of 2.010.", "Born charges in e, as means over directions: Ba +2.79, Mg +2.83, W +6.65, O −2.51 (principal values −3.73, −1.90 and −1.90).", "Static permittivity, with the ions free and the cell held: 22.5. Of the 18.5 that the ions add to the mean, 9.27 comes from the vibration at 275 cm⁻¹ (kinetic energy 59% Mg and 35% O) and 7.29 from that at 131 cm⁻¹ (52% Ba, 28% W and 19% O). The polar vibrations' mean frequency, weighted by what each adds and taken over inverse squares, is 182 cm⁻¹.", "Optical vibrations at Γ, without the longitudinal shift, in cm⁻¹: 119 (×3), 131* (×3), 138 (×3), 268 (×3), 275* (×3), 328* (×3), 445 (×3), 556 (×2), 595* (×3), 832. Those marked * are infrared-active. The lowest one's kinetic energy is 100% Ba, and the highest one's 100% O. With the field that a long polar wave brings, the polar vibrations reach 713 cm⁻¹ at most, so the highest frequency is still the 832 of one that isn't polar."]}, "run_times": {"this_calculation": ["Our DFT code, HSE06 DFPT Γ-point phonons with their ground state (10 atoms, 4×4×4 k-mesh): 2.6 min on 16 vCPUs (AMD EPYC).", "Our DFT code, HSE06 single point (10 atoms, 16 k-points): 5 s on 16 vCPUs (AMD EPYC).", "Our DFT code, HSE06 DFPT permittivity and Born charges with their ground state (10 atoms, 16 k-points, 32-point k-mesh for the field's response in a reduced basis, 3×3×3 k-mesh for the exact exchange in that response): 3.8 min on 16 vCPUs (AMD EPYC).", "Together these used 1.7 vCPU-hours."]}}